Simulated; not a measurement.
{"material": "amorphous Al₈₄Hf₁₆ oxide", "family": "amorphous high-κ oxides", "design": {"base": "Al", "second": "Hf", "second_percent": 16, "third": null, "third_percent": 0, "fourth": null, "fourth_percent": 0, "nitrogen": 0}, "nominal_atomic_percent": {"Al": 32.56, "Hf": 6.2, "O": 61.24}, "method": "One cell of this glass, which learned potentials quenched from the melt and DFT then relaxed. One cell's values scatter about the glass's. Springs kept the hot anions from pairing. So fast a quench leaves more disorder than a real glass has, and the composition may really crystallise or unmix. VASP then calculated the cells in r²SCAN+rVV10 at one k-point, without spin. A cell counts as relaxed if no force is over 0.15 eV/Å. A learned potential proposes how the ions follow a strain or a field, and directions in which it slides are pinned. That can leave one cell's modulus a fifth too high. The moduli are Voigt's averages, an upper bound. Neighbours are counted within 1.32 times the cation's usual distance to its three nearest anions, and their means are over the cations. The mean bond length averages each kind of bond's median. The formation energy is from the elements' crystals and molecules, whose runs had their own cutoff and k-meshes, with no correction. The electrons' responses are plain r²SCAN's. The spectrum is of independent electrons on a finer mesh, with the empty bands raised by HSE06's shift. Tauc's line is fitted where α is 30,000 to 200,000 per cm, and no gap is given where it ends well below the cells' lowest transitions. The index is at 633 nm, from ε∞ in a finite field, with that spectrum's dispersion.", "check_against_measurements": {"summary": "Against measurements on dense films and bulk glasses of oxides and oxynitrides, this method's mean error, and its root-mean-square error in a change, were: density 1% low and 5% (45 cases); Young's modulus 18% low and 21% (29 cases); index 1% high and 3% (34 cases); dielectric constant κ 3% low and 37% (76 cases); Tauc gap 13% low and 23% (31 cases, and 1 with no value). Over amorphous materials of all sorts, they were 1% high and 2% for 50 bond lengths, and 1% high and 13% for 53 coordination numbers. No formation energy or thermal conductivity was compared.", "properties": {"density": {"bar": "met", "least_change_taken_as_resolved": "12%"}, "Young's modulus": {"bar": "missed, with an error in a change of 21% (23% among films), against a bar of 11% and 64% for predicting no change", "least_change_taken_as_resolved": "26%"}, "refractive index": {"bar": "missed, with an error in a change of 4.1% among films, against a bar of 3.5% and 19% for predicting no change", "least_change_taken_as_resolved": "7%"}, "dielectric constant κ": {"bar": "missed, with an error in a change of 37% (45% among films), against a bar of 15% and 90% for predicting no change", "least_change_taken_as_resolved": "57%"}, "Tauc gap": {"bar": "missed, with an error in a change of 23%, against a bar of 9% and 39% for predicting no change", "least_change_taken_as_resolved": "26%"}, "mean bond length": {"bar": "missed, with an error in a change of 2.7% among films, against a bar of 2% and 22% for predicting no change", "least_change_taken_as_resolved": "4%"}, "mean coordination number": {"bar": "missed, with an error in a change of 13% (15% among films), against a bar of 10% and 69% for predicting no change", "least_change_taken_as_resolved": "17%"}}}, "atoms_in_the_cell": {"Al": 32, "Hf": 6, "O": 60}, "density_g_per_cm3": 4.435, "youngs_modulus_gpa": 154.724, "mean_coordination": 4.868, "mean_bond_length_angstrom": 1.872, "formation_energy_ev_per_atom": -3.333, "static_dielectric_constant": 10.073, "refractive_index": 1.75, "tauc_gap_ev": 6.185, "bulk_modulus_gpa": 122.554, "shear_modulus_gpa": 59.99, "electronic_dielectric_constant": 3.009, "hse06_gap_between_levels_at_gamma_ev": 5.637, "failures": [], "structure_from_the_learned_potential": {"cubic_cell_side_angstrom": 10.272, "positions_angstrom": {"Al": [[6.025, 8.29, 6.185], [7.048, 6.111, 7.726], [4.985, 5.696, 5.772], [3.698, 9.451, 7.553], [9.615, 10.025, 9.326], [9.786, 1.097, 6.61], [2.22, 5.089, 4.398], [7.717, 5.414, 0.757], [6.876, 8.89, 3.293], [0.04, 0.461, 3.392], [5.091, 3.363, 7.486], [0.249, 7.234, 9.461], [6.187, 0.722, 5.606], [1.084, 2.041, 0.737], [0.805, 5.337, 1.302], [4.849, 8.421, 1.138], [3.799, 0.798, 10.243], [3.788, 7.751, 3.889], [7.506, 1.852, 2.948], [6.321, 2.95, 10.241], [2.513, 2.255, 3.359], [2.235, 5.177, 7.067], [10.048, 6.018, 6.317], [4.98, 2.881, 4.447], [7.371, 8.161, 9.417], [7.605, 1.502, 8.045], [2.03, 0.607, 5.611], [3.24, 7.075, 9.436], [0.589, 8.608, 6.622], [6.89, 0.407, 0.69], [3.12, 3.935, 9.818], [2.151, 1.986, 8.248]], "Hf": [[4.367, 5.079, 1.895], [9.611, 4.064, 8.696], [9.911, 7.227, 3.359], [7.299, 5.529, 3.887], [9.815, 3.839, 3.342], [1.572, 9.003, 1.464]], "O": [[6.952, 7.954, 7.71], [0.944, 5.521, 3.144], [9.23, 5.426, 4.719], [5.445, 1.203, 0.039], [5.598, 4.588, 4.487], [5.213, 8.292, 2.873], [0.325, 3.472, 1.509], [5.273, 2.328, 6.112], [0.621, 4.487, 7.187], [0.316, 0.324, 5.109], [7.829, 0.97, 6.39], [1.56, 6.129, 5.678], [4.172, 8.054, 8.403], [6.1, 1.575, 3.983], [6.367, 5.469, 1.961], [9.988, 7.817, 5.311], [2.522, 4.862, 0.956], [7.402, 10.254, 2.352], [1.433, 3.387, 4.207], [4.168, 6.88, 0.694], [3.106, 0.51, 8.619], [9.212, 2.21, 7.949], [10.118, 9.195, 2.672], [7.231, 6.43, 9.653], [5.175, 9.909, 6.701], [8.987, 5.487, 2.063], [3.914, 3.288, 3.016], [7.901, 4.0, 9.987], [9.246, 1.783, 3.36], [7.899, 7.469, 3.238], [7.259, 2.137, 1.239], [2.835, 5.521, 8.704], [8.626, 5.404, 7.438], [1.789, 8.066, 9.795], [3.488, 3.136, 8.217], [6.697, 6.536, 5.684], [7.785, 3.613, 3.518], [3.239, 1.279, 4.599], [1.305, 1.701, 6.789], [0.054, 5.542, 9.922], [4.452, 7.467, 5.524], [1.449, 1.131, 2.445], [4.878, 4.004, 0.167], [6.369, 2.624, 8.458], [2.267, 9.329, 6.445], [10.041, 9.898, 7.616], [2.417, 8.568, 3.219], [7.918, 0.352, 9.398], [3.509, 6.031, 3.489], [1.082, 2.914, 9.342], [0.377, 7.205, 7.686], [9.149, 8.367, 9.744], [5.584, 5.082, 7.406], [3.471, 4.647, 5.865], [0.626, 7.208, 1.445], [3.557, 9.62, 0.922], [2.87, 2.186, 0.485], [6.717, 9.351, 4.938], [6.338, 8.931, 0.355], [0.513, 0.387, 0.194]]}}, "structure_relaxed_by_dft": {"cubic_cell_side_angstrom": 10.271, "positions_angstrom": {"Al": [[6.027, 8.301, 6.193], [7.053, 6.122, 7.707], [4.987, 5.703, 5.776], [3.693, 9.449, 7.557], [9.611, 10.033, 9.321], [9.773, 1.089, 6.6], [2.225, 5.086, 4.393], [7.724, 5.414, 0.758], [6.875, 8.891, 3.296], [0.037, 0.459, 3.383], [5.084, 3.37, 7.485], [0.246, 7.23, 9.478], [6.179, 0.728, 5.605], [1.089, 2.042, 0.737], [0.803, 5.333, 1.304], [4.848, 8.427, 1.142], [3.799, 0.801, 10.243], [3.785, 7.747, 3.89], [7.511, 1.857, 2.95], [6.317, 2.949, 10.238], [2.526, 2.242, 3.355], [2.24, 5.153, 7.066], [10.055, 6.014, 6.317], [4.998, 2.899, 4.444], [7.376, 8.161, 9.423], [7.602, 1.509, 8.047], [2.015, 0.587, 5.609], [3.245, 7.069, 9.432], [0.575, 8.598, 6.632], [6.892, 0.413, 0.697], [3.105, 3.926, 9.822], [2.144, 1.989, 8.235]], "Hf": [[4.37, 5.087, 1.883], [9.606, 4.065, 8.696], [9.921, 7.232, 3.346], [7.31, 5.537, 3.894], [9.816, 3.835, 3.343], [1.571, 9.004, 1.449]], "O": [[6.953, 7.967, 7.717], [0.948, 5.52, 3.142], [9.234, 5.415, 4.721], [5.446, 1.202, 0.033], [5.609, 4.598, 4.493], [5.208, 8.3, 2.876], [0.329, 3.473, 1.505], [5.258, 2.333, 6.108], [0.62, 4.481, 7.191], [0.305, 0.305, 5.102], [7.825, 0.99, 6.385], [1.563, 6.114, 5.683], [4.179, 8.055, 8.405], [6.106, 1.583, 3.985], [6.372, 5.477, 1.959], [9.99, 7.805, 5.312], [2.52, 4.866, 0.958], [7.406, 10.258, 2.357], [1.446, 3.383, 4.199], [4.167, 6.885, 0.696], [3.102, 0.517, 8.616], [9.218, 2.201, 7.957], [10.114, 9.194, 2.658], [7.247, 6.429, 9.648], [5.164, 9.917, 6.7], [8.994, 5.486, 2.066], [3.924, 3.287, 3.023], [7.899, 3.997, 9.988], [9.248, 1.787, 3.366], [7.9, 7.473, 3.243], [7.247, 2.147, 1.248], [2.825, 5.517, 8.706], [8.626, 5.399, 7.429], [1.797, 8.064, 9.794], [3.482, 3.139, 8.213], [6.704, 6.543, 5.705], [7.783, 3.619, 3.511], [3.225, 1.243, 4.592], [1.293, 1.691, 6.783], [0.043, 5.536, 9.928], [4.461, 7.47, 5.519], [1.446, 1.126, 2.439], [4.87, 4.0, 0.168], [6.364, 2.631, 8.453], [2.257, 9.315, 6.458], [10.026, 9.891, 7.61], [2.401, 8.535, 3.206], [7.919, 0.368, 9.407], [3.517, 6.024, 3.491], [1.092, 2.926, 9.342], [0.368, 7.199, 7.7], [9.152, 8.376, 9.747], [5.587, 5.084, 7.41], [3.483, 4.642, 5.864], [0.618, 7.204, 1.429], [3.554, 9.622, 0.924], [2.872, 2.189, 0.49], [6.719, 9.356, 4.942], [6.341, 8.931, 0.361], [0.516, 0.393, 0.185]]}}, "run_times": ["melt and quench on the learned potential PET-MAD-S 1.6, 6 runs (98 atoms): 6,262 to 6,915 s each on 4 vCPUs (AMD EPYC).", "r²SCAN+rVV10 relaxation in VASP, 6 runs (98 atoms): 182 to 388 s each on 16 vCPUs (AMD EPYC, Intel Xeon).", "r²SCAN response to a field in VASP, 4 runs (98 atoms): 482 to 893 s each on 16 vCPUs (AMD EPYC).", "r²SCAN+rVV10 force constants in VASP, 4 runs (98 atoms): 388 to 671 s each on 16 vCPUs (AMD EPYC, Intel Xeon).", "r²SCAN+rVV10 elastic constants in VASP, 6 runs (98 atoms): 420 to 745 s each on 16 vCPUs (AMD EPYC, Intel Xeon).", "HSE06 levels in VASP, 4 runs (98 atoms): 98 to 168 s each on 16 vCPUs (AMD EPYC, Intel Xeon).", "r²SCAN optical spectrum in VASP, 4 runs (98 atoms): 250 to 460 s each on 16 vCPUs (AMD EPYC)."]}